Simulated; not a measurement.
{"formula": "Hf2FeAg", "space_group": "P4/mmm", "property": "relaxed structure and formation energy", "method": {"name": "r²SCAN", "program": "dft", "known_error": "On magnetic metals in our tests, it missed measured formation enthalpies by 0.08 eV per atom and volumes by 2% on average. Its competing phases and elements may have used any of our builds. Put on one zero, their energies agreed within 0.13 meV per atom in nine of ten, but about one magnetic run in fifty ended in another state."}, "notes": ["A learned potential took the relaxation's first steps, and DFT finished it. No distortion of lower symmetry was looked for, except any that an order of spins or orbitals brings, so the crystal may be unstable against one.", "The values with spin–orbit coupling rest on a further run, with no atom moved and the spins started along c. All the others leave it out.", "The hull is built from a list of measured and predicted phases of these elements, in the same method. Most of those were relaxed by a learned potential and then loosely by DFT, which in a few left the potential's cell as it was.", "In our tests the cohesive energies of 22 transition metals missed by 0.4 eV per atom on average, and a compound carries its elements' errors in proportion.", "The states at the Fermi level are averaged over about 0.1 eV.", "The formation energy is relative to hcp Hf, ferromagnetic bcc Fe and fcc Ag.", "Our list of phases has no other structure of this formula, so none was compared.", "r²SCAN puts the magnetic metals Cr, Fe and Co too low in energy beside many of their compounds, so one that has been made can seem unstable, most of all where that element is among its competing phases. In our tests, the formation energies of CoSb, Co₂P, Zr₂Co, HfCo₂, FeGe, FeSi and Cr₃Si lay about 0.1 to 0.2 eV per atom above measured ones, but those of Pt's alloys with Cr or Fe (CrPt₃, FePt, FePt₃ and Fe₃Pt) lay about as far below.", "r²SCAN can give a metal moments that are too large, or that the real one lacks, and can choose the wrong order."], "structure": {"cell": {"a": 3.193, "c": 6.977}, "sites": [["Hf", "2g", 0, 0, 0.2196], ["Fe", "1c", 0.5, 0.5, 0], ["Ag", "1d", 0.5, 0.5, 0.5]], "relaxed_in": "r²SCAN", "before_relaxation": {"source": "a calculated one from the Alexandria database", "space_group": "P4/mmm", "cell": {"a": 3.11, "c": 7.343}, "sites": [["Hf", "2g", 0, 0, 0.2138], ["Fe", "1c", 0.5, 0.5, 0], ["Ag", "1d", 0.5, 0.5, 0.5]]}}, "values": {"formation_energy_eV_per_atom": -0.063, "energy_above_hull_meV_per_atom": 100, "cohesive_energy_eV_per_atom": 5.13, "band_gap_eV": 0.0, "states_at_fermi_level_per_eV_per_atom": 0.7, "unenhanced_sommerfeld_coefficient_mJ_per_K2_per_mol_of_atoms": 1.66, "density_g_per_cm3": 12.16, "volume_Å3_per_atom": 17.78, "magnetic_order": "antiferromagnetic", "kind_of_order_is_decided_in_this_method": true, "net_moment_μB_per_formula_unit": 0.0, "formation_energy_with_spin_orbit_eV_per_atom": -0.068, "band_gap_with_spin_orbit_eV": 0.0, "states_at_fermi_level_with_spin_orbit_per_eV_per_atom": 0.69, "dimensions_of_bonding": 3, "is_polar": false, "nearest_neighbours_Å": {"Hf–Fe": 2.73, "Hf–Ag": 2.99}, "neighbours": {"Hf": "4 Fe at 2.73 Å, 4 Ag at 2.99 Å and 5 Hf (1 at 3.06 and 4 at 3.19 Å)", "Fe": "8 Hf at 2.73 Å and 4 Fe at 3.19 Å", "Ag": "8 Hf at 2.99 Å and 4 Ag at 3.19 Å"}, "shortest_distances_of_other_pairs_Å": {"Fe–Ag": 3.49}, "lowest_mixture_of_other_formulas": [{"formula": "Hf2Ag", "space_group": "I4/mmm", "share_of_atoms": 0.375, "formation_energy_eV_per_atom": -0.105, "structure_is_from": "the Materials Project"}, {"formula": "HfFe2", "space_group": "Fd-3m", "share_of_atoms": 0.375, "formation_energy_eV_per_atom": -0.256, "structure_is_from": "the Materials Project"}, {"formula": "HfAg", "space_group": "P4/nmm", "share_of_atoms": 0.25, "formation_energy_eV_per_atom": -0.11, "structure_is_from": "the Materials Project"}], "energy_above_that_mixture_meV_per_atom": 100}, "run_times": {"relaxation_and_ground_state": ["The learned potential PET-OMat, first guess at the structure, which DFT may not use (4 atoms): 6 s on 4 vCPUs (AMD EPYC).", "r²SCAN single point, 14 runs: from 5 s (4 atoms, 128 k-points, spin-polarised) to 67 s (16 atoms, 128 k-points, spin-polarised, light settings) on 4 vCPUs (Intel Xeon), summing to 6.7 min.", "r²SCAN single point, 4 runs (spin-polarised): from 15 s (8 atoms, 640 k-points) to 2.9 min (16 atoms, 900 k-points) on 16 vCPUs, summing to 6.1 min.", "r²SCAN relaxation (4 atoms, 576 k-points, spin-polarised, 6 steps): 41 s on 4 vCPUs (Intel Xeon).", "r²SCAN relaxation, 7 runs (spin-polarised): from 17 s (8 atoms, 288 k-points, 6 steps) to 3.8 min (16 atoms, 900 k-points, 5 steps) on 16 vCPUs, summing to 9.2 min.", "r²SCAN single point, 3 runs (4 atoms, spin-polarised, light settings): from 24 s (384 k-points) to 38 s (512 k-points) on 4 vCPUs (Intel Xeon), summing to 99 s.", "r²SCAN single point with band energies (8 atoms, 1,800 k-points, bands at 169 k-points, spin-polarised): 80 s on 16 vCPUs (Intel Xeon).", "r²SCAN single point with density of states (8 atoms, 243 k-points, 1,944-point k-mesh for the density of states, spin-polarised): 21 s on 16 vCPUs (Intel Xeon).", "r²SCAN+SOC single point with density of states (8 atoms, 243 k-points, 1,944-point k-mesh for the density of states): 1.8 min on 16 vCPUs (Intel Xeon).", "Together these used 5.6 vCPU-hours."]}}